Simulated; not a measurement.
{"formula": "Mg4MnTe5", "space_group": "I-4", "property": "orbital make-up of the electronic states", "method": {"name": "r²SCAN+rVV10, with Löwdin's projections of the states", "program": "our DFT code", "known_error": "In our tests on 61 crystals, our DFT code and VASP agreed within 0.05 eV on a centre and 1 point on a share nine times in ten, but another choice of orbitals often changes a share by 10 to 60% of itself, and typically moves a centre by 0.1 eV, or by 0.3 for an early metal's d and 0.7 for a metal's p."}, "notes": ["Our DFT code projects the states on free atoms' orbitals, made orthogonal by Löwdin's method, and our own script averages over energy, so counts and shares are approximate.", "A shell's centre is the mean energy of the middle 80% of its filled states, over all its element's atoms, and its marks are the means around their 10% and 90% points. Its count includes its share of the bonds, so a formally empty shell has one too.", "Energies are from the valence-band top, and states are counted down to −12 eV, or −17 for Te 5s and Te 5p. A shell may have gaps between its marks, so its centre is a mean and needn't be a level. Weight in a distant band can pull a mark far out, and the centre too.", "The shares of the highest filled and the lowest empty state are means over any states that are degenerate with them. Those within 0.3 eV can differ, since a flatter band nearby can outweigh that state.", "The rest of the states lies in shells that aren't named, such as most elements' outer s, or in no orbital, as between the atoms. At the lowest empty state it is so large that the named shells are a poor description. Most metals' empty p shells aren't projected on, so their neighbours' counts and shares take in part of that weight.", "These states are calculated without spin–orbit coupling, which would split Te 5p.", "The remaining notes are on the crystal's structure and ground state.", "Without a U, the gap in r²SCAN+rVV10 of a compound with moments on an open d shell can be several times too narrow.", "With spin–orbit coupling a gap in r²SCAN+rVV10 is usually too narrow, so it needn't be nearer the real one than the gap without.", "r²SCAN+rVV10 can choose the wrong magnetic order, or give one to a crystal that really has none."], "caution": "The crystal's structure or ground state is in some doubt; see the notes after the results.", "values": {"filled_shells": {"Mn 3d": {"electrons_per_atom": 5.3, "centre_eV": -2.62, "lower_mark_eV": -3.3, "upper_mark_eV": -0.8}, "Te 5s": {"electrons_per_atom": 1.9, "centre_eV": -10.11, "lower_mark_eV": -10.4, "upper_mark_eV": -9.4}, "Te 5p": {"electrons_per_atom": 5.3, "centre_eV": -1.64, "lower_mark_eV": -3.2, "upper_mark_eV": -0.5}}, "shares_within_0.3_eV_of_the_valence_band_top_percent": {"Te 5p": 83, "Mn 3d": 13, "Te 5s": 1, "the rest": 4}, "shares_within_0.3_eV_of_the_conduction_band_bottom_percent": {"Mn 3d": 73, "Te 5p": 4, "Te 5s": 1, "the rest": 22}, "shares_of_the_highest_filled_state_percent": {"Te 5p": 85, "Mn 3d": 12, "the rest": 3}, "shares_of_the_lowest_empty_state_percent": {"Mn 3d": 44, "Te 5p": 5, "the rest": 50}}, "structure": {"cell": {"a": 10.139, "c": 6.414}, "sites": [["Mg", "8g", 0.1003, 0.299, 0.4995], ["Mn", "2a", 0, 0, 0], ["Te", "2c", 0, 0.5, 0.25], ["Te", "8g", 0.0981, 0.8026, 0.7545]], "relaxed_in": "r²SCAN+rVV10", "starting_structure": "a calculated one, made by putting other elements into a structure from the Materials Project or the Crystallography Open Database and relaxing it with the learned potential PET-OMat"}, "ground_state": {"method": "r²SCAN+rVV10", "program": "our DFT code", "energy_above_hull_meV_per_atom": 11, "magnetic_order": "antiferromagnetic"}, "notes_on_the_results": {"notes": ["The remaining notes are on the crystal's structure and ground state.", "The ground state's band edges weren't searched for again with spin–orbit coupling, so its gap with that may be too wide."]}, "run_times": {"this_property": ["Our DFT code, r²SCAN+rVV10 single point with density of states (20 atoms, 36 k-points, 324-point k-mesh for the density of states, spin-polarised): 1.9 min on 16 vCPUs (AMD EPYC)."]}}